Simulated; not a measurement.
{"formula": "C18H20N2O14S2", "space_group": "P-1", "property": "relaxed structure and formation energy", "method": {"name": "r²SCAN+rVV10", "program": "dft", "known_error": "On molecular and organic crystals with hydrogen in our tests, none with a Hubbard U, it put 14 formation energies 0.1 eV per atom below their measured enthalpies, and made volumes 5% too small, on average. Its competing phases and elements may have used any of our builds. Put on one zero, their energies agreed within 0.13 meV per atom in nine of ten, but about one magnetic run in fifty ended in another state."}, "notes": ["The hull is built from a list of measured and predicted phases of these elements, in the same method. Most of those were relaxed by a learned potential and then loosely by DFT, which in a few left the potential's cell as it was.", "The formation energy leaves out zero-point energy, which matters with so much hydrogen, and in our tests those of compounds rich in N–H bonds lay 0.06 to 0.19 eV per atom below their measured enthalpies.", "The cohesive energy is relative to free atoms, and not to free molecules.", "An organic compound can lie far above the hull and still keep, since its bonds change only over high barriers.", "The groups are judged by their atoms' distances, and leave out bonds to metals.", "A label such as C1 counts that element's sites, in the structure's order.", "The formation energy is relative to graphite, H₂ molecules, O₂ molecules, N₂ molecules and orthorhombic S₈.", "Our list of phases has no other structure of this formula, so none was compared."], "caution": "Some of these results are doubtful; see the notes after them.", "structure": {"cell": {"a": 6.619, "b": 6.795, "c": 12.727, "alpha": 100.4, "beta": 95.96, "gamma": 107.49}, "sites": [["C", "2i", 0.0169, 0.2297, 0.3297], ["C", "2i", 0.08, 0.2744, 0.5237], ["C", "2i", 0.144, 0.7904, 0.4772], ["C", "2i", 0.1577, 0.2817, 0.4264], ["C", "2i", 0.205, 0.831, 0.671], ["C", "2i", 0.2278, 0.3313, 0.6267], ["C", "2i", 0.2849, 0.8414, 0.5754], ["C", "2i", 0.3856, 0.2958, 0.9961], ["C", "2i", 0.3991, 0.6223, 0.9579], ["H", "2i", 0.0991, 0.7616, 0.327], ["H", "2i", 0.1549, 0.6179, 0.151], ["H", "2i", 0.1137, 0.3584, 0.9226], ["H", "2i", 0.1682, 0.8549, 0.1469], ["H", "2i", 0.3294, 0.3289, 0.4279], ["H", "2i", 0.3155, 0.8716, 0.7467], ["H", "2i", 0.2858, 0.1343, 0.9904], ["H", "2i", 0.3095, 0.7122, 0.9238], ["H", "2i", 0.4565, 0.8935, 0.5758], ["H", "2i", 0.4702, 0.5747, 0.313], ["O", "2i", 0.056, 0.844, 0.8807], ["O", "2i", 0.1098, 0.7058, 0.1059], ["O", "2i", 0.1664, 0.3312, 0.7153], ["O", "2i", 0.2247, 0.8078, 0.3863], ["O", "2i", 0.2518, 0.4597, 0.2142], ["O", "2i", 0.2691, 0.1096, 0.2077], ["O", "2i", 0.4314, 0.3827, 0.6163], ["N", "2i", 0.2924, 0.4207, 0.9554], ["S", "2i", 0.1241, 0.236, 0.2088]], "relaxed_in": "r²SCAN+rVV10", "before_relaxation": {"source": "a measured one from the Crystallography Open Database", "space_group": "P-1", "cell": {"a": 6.789, "b": 6.926, "c": 13.035, "alpha": 100.66, "beta": 97.76, "gamma": 107.73}, "sites": [["C", "2i", 0.0119, 0.2296, 0.3258], ["C", "2i", 0.076, 0.2715, 0.5162], ["C", "2i", 0.1433, 0.7939, 0.4882], ["C", "2i", 0.1514, 0.2817, 0.422], ["C", "2i", 0.2052, 0.8328, 0.6782], ["C", "2i", 0.2239, 0.3292, 0.6199], ["C", "2i", 0.2816, 0.8439, 0.5863], ["C", "2i", 0.3819, 0.3018, 0.9929], ["C", "2i", 0.4086, 0.6243, 0.9613], ["H", "2i", 0.133, 0.788, 0.348], ["H", "2i", 0.154, 0.638, 0.156], ["H", "2i", 0.158, 0.377, 0.928], ["H", "2i", 0.16, 0.831, 0.151], ["H", "2i", 0.296, 0.3238, 0.4242], ["H", "2i", 0.2985, 0.8671, 0.7432], ["H", "2i", 0.3012, 0.1641, 0.9884], ["H", "2i", 0.3459, 0.7119, 0.9346], ["H", "2i", 0.4265, 0.8851, 0.5895], ["H", "2i", 0.495, 0.578, 0.331], ["O", "2i", 0.0615, 0.8329, 0.8804], ["O", "2i", 0.1091, 0.706, 0.1177], ["O", "2i", 0.1672, 0.326, 0.7047], ["O", "2i", 0.2255, 0.8128, 0.4011], ["O", "2i", 0.2454, 0.4572, 0.2195], ["O", "2i", 0.2483, 0.109, 0.2064], ["O", "2i", 0.4224, 0.3842, 0.6117], ["N", "2i", 0.2935, 0.4275, 0.9547], ["S", "2i", 0.115, 0.2386, 0.2087]]}}, "values": {"formation_energy_eV_per_atom": -0.558, "energy_above_hull_meV_per_atom": 184, "cohesive_energy_eV_per_atom": 4.86, "band_gap_eV": 1.49, "gap_is_direct": true, "least_direct_gap_eV": 1.49, "density_g_per_cm3": 1.73, "volume_Å3_per_atom": 9.45, "magnetic_order": "none", "covalent_groups_of_non_metals_per_formula_unit": {"C7H5O6S": 2, "C4H6N2": 1, "H2O": 2}, "dimensions_of_bonding": 0, "is_polar": false, "nearest_neighbours_Å": {"H–O": 0.99, "C–H": 1.08, "H–N": 1.13, "C–O": 1.24, "C–C": 1.38, "O–S": 1.46}, "neighbours": {"C1": "2 C at 1.38 and 1.40 Å (120° apart) and 1 S at 1.76 Å", "C2": "3 C (1 at 1.39, 1 at 1.41 and 1 at 1.47 Å)", "C3": "1 O at 1.33 Å and 2 C at 1.40 and 1.41 Å", "C4, C5 and C7": "1 H at 1.08 Å and 2 C at 1.38 to 1.40 Å (C–C–C 120°)", "C6": "2 O at 1.24 and 1.31 Å (123° apart) and 1 C at 1.47 Å", "C8 and C9": "1 H at 1.08 Å, 1 N at 1.33 Å and 1 C at 1.38 Å (N–C–C 119°)", "H1, H2, H4 and H10": "1 O at 0.99 Å, facing 1 O at 1.66 to 1.69 Å (O–H···O 150 to 176°)", "H3": "1 N at 1.13 Å and 1 O at 1.40 Å", "H5, H6, H7, H8 and H9": "1 C at 1.08 Å", "O1, O5 and O6": "1 S at 1.46 to 1.49 Å", "O2": "3 H (2 at 0.99 and 1 at 1.40 Å)", "O3": "1 C at 1.24 Å", "O4 and O7": "1 H at 0.99 Å and 1 C at 1.31 to 1.33 Å", "N": "1 H at 1.13 Å and 2 C at 1.33 Å (C–N–C 122°)", "S": "3 O (1 at 1.46, 1 at 1.47 and 1 at 1.49 Å) and 1 C at 1.76 Å"}, "lowest_mixture_of_other_formulas": [{"formula": "NH4HCO3", "space_group": "Pccn", "share_of_atoms": 0.357, "formation_energy_eV_per_atom": -0.965, "structure_is_from": "the Materials Project"}, {"formula": "H2O", "space_group": "R-3", "share_of_atoms": 0.268, "formation_energy_eV_per_atom": -1.067, "structure_is_from": "the Materials Project"}, {"formula": "C", "share_of_atoms": 0.259}, {"formula": "CO2", "space_group": "Pa-3", "share_of_atoms": 0.08, "formation_energy_eV_per_atom": -1.384, "structure_is_from": "the Materials Project"}, {"formula": "S", "share_of_atoms": 0.036}], "energy_above_that_mixture_meV_per_atom": 184}, "measured": ["Measured at 298 K: a = 6.789 Å, b = 6.926 Å, c = 13.035 Å, α = 100.66°, β = 97.76° and γ = 107.73° (Wang et al., Acta Crystallographica E, 2008; COD 2218659). The relaxed volume is 5.8% smaller. In the measured cell, the relaxed fractional coordinates put every atom but H within 0.19 Å of its measured place, and every H within 0.32 Å. A measured place of H is often rough, above all where it was found with X-rays, which hardly see H and put it too near the atom that it is bonded to."], "notes_on_the_results": {"notes": ["DFT reaches this structure both by itself and after a learned potential has taken the relaxation's first steps. No distortion of lower symmetry was looked for, except any that an order of spins or orbitals brings, so the crystal may be unstable against one.", "Its volume ends 6% smaller than in the measured structure from which it began. The calculation leaves out thermal and zero-point expansion.", "The strongest bonds, judged by their lengths, form separate C₇H₅O₆S and C₄H₁₀O₂N₂ groups, and the shortest contact between those is H–O at 1.66 Å. Between atoms other than H it is O–O at 2.65 Å.", "No moments survive from a start with parallel spins.", "The band gap is direct, at the zone-boundary point k = (0.5, 0, 0). The conduction bands are as low at the zone-boundary point k = (0.5, −0.5, 0), to within 0.01 eV. Here k is in the reciprocal axes of the conventional cell.", "In our tests on crystals of molecules, so narrow a gap in r²SCAN+rVV10 was typically 25 to 40% narrower than HSE06's, which may itself be too narrow."]}, "run_times": {"relaxation_and_ground_state": ["The learned potential PET-MAD, first guess at the structure, which DFT may not use (56 atoms): 38 s on 4 vCPUs (AMD EPYC).", "r²SCAN+rVV10 single point, 2 runs (56 atoms, 18 k-points, spin-polarised): 29 s each on 16 vCPUs (Intel Xeon).", "r²SCAN+rVV10 relaxation, 4 runs (56 atoms): from 26 s (18 k-points, 11 steps) to 94 s (40 k-points, 18 steps) on 16 vCPUs (Intel Xeon), summing to 3.3 min.", "r²SCAN+rVV10 single point with band energies, 2 runs (56 atoms, 24 k-points): 21 s (bands at 52 k-points) and 49 s (bands at 90 k-points) on 16 vCPUs (Intel Xeon).", "Together these used 89 vCPU-minutes."]}}